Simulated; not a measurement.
{"formula": "PdCu4", "space_group": "P4_2/m", "property": "optical response and colour of a metal", "method": {"name": "r²SCAN", "program": "dft", "known_error": "In our tests on 21 metals, its reflectance near 633 nm missed the measured one by 4 percentage points in the median, but by 19 to 28 in copper, TiN and AuAl₂, and in an earlier test by 38 in VN."}, "notes": ["The spectrum is that of independent particles, without local fields or spin–orbit coupling. The free electrons' damping isn't calculated, but taken as 0.1 eV. The transitions between bands are smeared by 0.1 eV, and their lifetimes, which would smooth peaks and dips, are left out.", "A reflectance is a flat surface's at normal incidence, and the colour is that of its mirror reflection in daylight. They and ε are means over polarisations. The film is free-standing and has that mean ε, and the sunlight is AM1.5G. The sphere is far smaller than the wavelength, and a value for a range is a mean over photon energy.", "r²SCAN puts the filled d bands of Cu too high, so any transitions from them begin too low, in a true metal by some tenths of an eV.", "The lowest plasmon is taken as the first energy at which ε₁ rises through zero with an ε₂ under 2, or under 5 if that zero is sharp."], "values": {"unscreened_plasma_energy_of_free_electrons_eV": 6.4, "least_unscreened_plasma_energy_over_polarisations_eV": 6.14, "polarisation_of_plasmon_and_onset": "along c", "lowest_plasmon_eV": null, "interband_onset_eV": null, "reflectance_percent": {"450 nm": 58, "550 nm": 63, "633 nm": 68, "650 nm": 68}, "permittivity_at_633_nm": {"ε1": -11, "ε2": 14}, "interband_ε2": {"0.5 eV": 36, "0.75 eV": 21, "1 eV": 28, "1.25 eV": 20, "1.5 eV": 18, "2 eV": 14, "3 eV": 8.8, "5 eV": 5.4}, "plasmonic_quality_−ε1/ε2_at_633_nm": 0.79, "colour_CIELAB": {"L*": 84, "a*": 1, "b*": 5, "C*": 5}, "sunlight_absorbed_by_an_opaque_piece_percent": 28, "daylight_through_a_10_nm_film_percent": 30, "width_of_hyperbolic_range_eV": 0.0, "absorption_of_a_small_sphere_in_water_um2_per_um3": {"400 to 700 nm": 22, "700 to 1350 nm": 4.1}, "mean_interband_ε2_from_800_to_2500_nm": 23}, "structure": {"cell": {"a": 5.827, "c": 7.197}, "sites": [["Pd", "4j", 0.2084, 0.3976, 0], ["Cu", "2a", 0, 0, 0], ["Cu", "2f", 0.5, 0.5, 0.25], ["Cu", "4j", 0.3953, 0.809, 0], ["Cu", "8k", 0.0966, 0.7029, 0.2507]], "relaxed_in": "r²SCAN", "starting_structure": "a calculated one from the Materials Project"}, "ground_state": {"method": "r²SCAN", "program": "dft", "energy_above_hull_meV_per_atom": 14, "magnetic_order": "none"}, "notes_on_the_results": {"notes": ["The free electrons' plasma energy is 6.40 eV (6.1 across c and 6.9 along c). The plasmon is given for light polarised along c, where the crystal conducts best. That polarisation's ε₁ first rises through zero at 9.50 eV, but with an ε₂ of 2.2 that is too damped to count as a plasmon. With such a loss a zero counts only if its width is under a fifth of its energy, and this one's width is more than that energy. That polarisation has no plasmon up to 24 eV.", "For light polarised along c, the ε₂ of the transitions between bands is already over 1 at 0.3 eV, the lowest energy that is looked at, so no onset is given.", "The absorption of a small sphere of it in water has no strong, clear peak between 0.5 and 5 eV, but rises to 75 μm² per μm³ by 5 eV. The sphere's plasmon needs ε₁ near −3.5 and a small ε₂."]}, "run_times": {"this_property": ["r²SCAN single point with independent-particle optics (20 atoms, 256 k-points, 98 empty bands): 66 min on 16 vCPUs (AMD EPYC)."]}}